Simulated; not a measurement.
{"formula": "Rb2MgNp2Se6", "space_group": "C2/m", "property": "altermagnetism and spin splitting", "method": {"name": "r²SCAN+rVV10", "program": "dft", "known_error": "Its classing of a given order agreed with a second analysis for all 137 antiferromagnets in our tests, so it is as sure as the calculated order and structure."}, "notes": ["These values belong to the calculated collinear order, which may well not be the real one, and another order would have others.", "The values leave out spin–orbit coupling.", "The remaining notes are on the crystal's structure and ground state.", "A partly filled 5f shell has several states in r²SCAN, and a calculation can end in one that is up to 0.1 eV per atom above the lowest, with another gap and another ranking of the magnetic orders.", "The moments on neptunium are the spins alone, without the orbital moment, which opposes the spin and is usually as large or larger. The real moments on neptunium, and their order, may be quite different, or they may vanish.", "r²SCAN puts the filled 5f levels of neptunium too high and the empty ones too low, so the real gap may be much wider than r²SCAN's.", "With spin–orbit coupling a gap in r²SCAN+rVV10 is usually too narrow, so it needn't be nearer the real one than the gap without.", "r²SCAN+rVV10 can choose the wrong magnetic order, or give one to a crystal that really has none."], "caution": "The crystal's structure or ground state is in some doubt; see the notes after the results.", "values": {"is_altermagnet": false, "largest_spin_moment_within_a_sphere_μB": 3.05}, "structure": {"cell": {"a": 7.114, "b": 12.292, "c": 8.382, "beta": 106.24}, "sites": [["Rb", "4g", 0, 0.1656, 0], ["Mg", "2c", 0, 0, 0.5], ["Np", "4h", 0, 0.3334, 0.5], ["Se", "4i", 0.267, 0, 0.3099], ["Se", "8j", 0.2293, 0.1656, 0.6913]], "relaxed_in": "r²SCAN+rVV10", "starting_structure": "a calculated one from the Alexandria database"}, "ground_state": {"method": "r²SCAN+rVV10", "program": "dft", "energy_above_hull_meV_per_atom": 18, "magnetic_order": "antiferromagnetic"}, "notes_on_the_results": {"notes": ["In the calculated order, spins are opposed in all of the Np–Np pairs at 4.10 Å. The real crystal's pattern can be another.", "It isn't an altermagnet, since a translation takes one spin's atoms to the other's, which makes the two spins' bands the same at every k-point. None of the orders that were searched is one.", "The remaining notes are on the crystal's structure and ground state.", "The ground state's band edges weren't searched for again with spin–orbit coupling, so its gap with that may be too wide."]}}